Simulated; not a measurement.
{"material": "Al0.67Sc0.33N with Zn on 2.08% of the cation sites and Hf on 2.08% of the cation sites, stress-free", "series": ["Al0.67Sc0.33N with 1 X on cation sites and 1 Hf on cation sites, in a cell of 48 formula units, stress-free: the element X changes", "Al0.67Sc0.33N with 1 Zn on cation sites and 1 X on cation sites, in a cell of 48 formula units, stress-free: the element X changes", "Al0.67Sc0.33N with n Zn on cation sites and n Hf on cation sites, in a cell of 48 formula units, stress-free: the number n changes"], "method": "Plane-wave PAW DFT in our DFT code, with static nuclei, in a neutral periodic cell of 48 formula units, Al30Sc16HfZnN48. Structures were searched with the learned potential PET-MAD, which also proposed the steps, and relaxed on r²SCAN+rVV10's forces at the k-point (¼, ¼, ¼). Values in r²SCAN, PBEsol and LDA are each relaxed again in that functional, on its own lattice, and HSE06's are single points on the r²SCAN+rVV10 structures. Energies, gaps and charges are taken on four k-points that include Γ, after a search for lower electronic states, which also tries spin in the main method, and in the others if the gap is narrow. A gap is between the last filled and the first empty level there, a defect's included. The smooth cutoff is centred at 570 eV, or 510 eV in HSE06. The cell's size and c/a are free, and it keeps its hexagonal shape. The cations are in one fixed quasi-random arrangement. Coordinations are Hoppe's effective ones, with their weighted bond lengths. The dopants' and vacancies' sites aren't searched again in the reversed state, so it can differ in energy. Uniform reversal is a climbing elastic band on which the columns of atoms along c are held in step. The atoms are otherwise free. A barrier is its top over the starting state. That top wasn't tested for a second unstable direction, so a lower way may lie beside it. The polarisation is half the charge that a reversal moves along c, by Berry phases. Those phases, and the images' and the reversed state's energies, are at (¼, ¼, ¼). The steepest slope is the field along c at which the band's own path would run downhill throughout. Nothing is relaxed in a field, so it only estimates the intrinsic coercive field. Real films switch by nuclei and moving walls, at lower fields. The free path holds no atoms, and its barrier depends on the cell's size. It was searched with PET-MAD, on which its way between the saddles rests. The other methods have only the saddle that is highest in the main one.", "known_errors": ["The checks against measurements give mean differences, for r²SCAN+rVV10 unless another method is named. Our marks were set beforehand. A value's is in brackets, and changes between compositions or stresses have to be within 50% of their size, with 80% going the right way.", "The polarisation, against the remanent one of AlScN, AlBN, AlYN, AlGdN, GaScN and ZnMgO films: 7% off on 15 values (mark 10%); the changes are 37% off; 6 of 6 go the right way. This met our marks.", "The steepest slope of a uniform reversal's energy against its polarisation, in stress-free cells, against alloy films' coercive fields: 4.0 times as large on 9 values (mark 50%). This missed our marks. In clamped AlScN it's 6 times. Films switch by nuclei and moving walls.", "That slope's relative changes, against those of coercive fields: the changes are 39% off; 12 of 14 go the right way. This met our marks.", "Barriers have no measured values. Other dopants weren't checked, nor the effects of vacancies.", "VASP's r²SCAN+rVV10 differs by 1% on 6 barriers (of 228 meV per formula unit on average).", "In undoped crystals, on 24 barriers (of 409 meV per formula unit on average), the differences from the RPA are 3% for r²SCAN+rVV10, 4% for r²SCAN, 8% for PBEsol, 4% for LDA and 2% for HSE06.", "The free path is searched twice, the second time harder, and the lower sound one is kept. ", "Our DFT code warns that the Berry phases' mesh is coarse, but 2×2×4 k-points changed 7 polarisations by 0.2% at most.", "Another quasi-random arrangement of the dopants changed 12 uniform barriers by 4% on average, and 19 meV per formula unit at most."], "starting_state": {"r²SCAN+rVV10": {"a_A": 3.277, "c_A": 4.996, "c_over_a": 1.525, "mean_u": 0.3965, "least_and_most_buckling_of_a_column_A": [0.33, 0.62], "volume_per_cation_site_A3": 23.23, "by_element": {"Al": {"coordination": 4.0, "bond_A": 1.907, "bader_charge_e": 2.49}, "Sc": {"coordination": 4.0, "bond_A": 2.076, "bader_charge_e": 1.88}, "Zn": {"coordination": 4.0, "bond_A": 2.039, "bader_charge_e": 1.07}, "Hf": {"coordination": 4.1, "bond_A": 2.07, "bader_charge_e": 2.35}, "N": {"coordination": 3.8, "bond_A": 1.951, "bader_charge_e": -2.26}}}, "gap_eV": {"r²SCAN+rVV10": 3.49, "HSE06": 4.37}}, "uniform_reversal": {"by the layered hexagonal structure": {"motion": "Each buckled layer flattens, and buckles the other way.", "barrier_meV_per_formula_unit": {"r²SCAN+rVV10": 72.7, "r²SCAN": 82.1, "PBEsol": 44.8, "LDA": 37.7, "HSE06": 71.3}, "polarisation_uC_per_cm2": {"r²SCAN+rVV10": 107.6, "r²SCAN": 108.7, "PBEsol": 105.3, "LDA": 104.8}, "steepest_slope_as_a_field_there_and_back_MV_per_cm": {"r²SCAN+rVV10": [11.2, 10.3], "r²SCAN": [12.2, 11.5], "PBEsol": [7.8, 6.9], "LDA": [7.1, 6.1]}, "reversed_state's_energy_meV_per_formula_unit": {"r²SCAN+rVV10": 6.3, "r²SCAN": 6.3, "PBEsol": 6.0, "LDA": 5.9}, "r²SCAN+rVV10": {"anions'_mean_travel_against_the_cations_A": 1.03, "effective_charge_of_an_anion_over_that_travel_e": -3.03, "images": {"charge_switched_uC_per_cm2": [0.0, 7.3, 16.6, 29.8, 48.2, 73.0, 109.0, 142.7, 166.8, 184.8, 197.7, 207.5, 215.1], "energy_meV_per_formula_unit": [0.0, 5.3, 19.4, 40.4, 61.4, 70.8, 66.9, 72.0, 63.2, 43.7, 24.8, 11.3, 6.3], "largest_force_left_eV_per_A": 0.04}}, "top": {"r²SCAN+rVV10": {"a_A": 3.413, "c_A": 4.408, "c_over_a": 1.291, "mean_u": 0.5307, "least_and_most_buckling_of_a_column_A": [-0.16, -0.09], "volume_per_cation_site_A3": 22.23, "by_element": {"Al": {"coordination": 4.2, "bond_A": 1.949, "bader_charge_e": 2.51}, "Sc": {"coordination": 4.7, "bond_A": 2.109, "bader_charge_e": 1.88}, "Zn": {"coordination": 4.0, "bond_A": 2.064, "bader_charge_e": 1.07}, "Hf": {"coordination": 4.7, "bond_A": 2.086, "bader_charge_e": 2.36}, "N": {"coordination": 4.2, "bond_A": 1.997, "bader_charge_e": -2.27}}}, "gap_eV": {"r²SCAN+rVV10": 2.11, "HSE06": 2.92}}}}, "lowest_free_path_found": {"search": "PET-MAD relaxed 10 paths, towards 1 reversed state. The one that was kept, by its r²SCAN+rVV10 top, began as the route by the layered hexagonal structure, taken as a moving front. It has 2 high summits in PET-MAD, of which r²SCAN+rVV10 refined 1.", "barrier_meV_per_formula_unit": {"r²SCAN+rVV10": 67.2, "r²SCAN": 77.5, "PBEsol": 37.1, "HSE06": 65.7}, "note": "Its columns are in step at its top, as at a saddle of uniform reversal, though a single atom can lead the motion there. That top is lower than the bands above found.", "r²SCAN+rVV10": {"barrier_eV_per_cell": 3.23, "columns_at_the_top": {"under a fifth of the way": 0, "on their way": 24, "over four fifths of the way": 0}}, "top": {"r²SCAN+rVV10": {"a_A": 3.437, "c_A": 4.313, "c_over_a": 1.255, "mean_u": 0.5007, "least_and_most_buckling_of_a_column_A": [-0.06, 0.07], "volume_per_cation_site_A3": 22.06, "by_element": {"Al": {"coordination": 4.5, "bond_A": 1.973, "bader_charge_e": 2.51}, "Sc": {"coordination": 4.8, "bond_A": 2.113, "bader_charge_e": 1.88}, "Zn": {"coordination": 4.3, "bond_A": 2.093, "bader_charge_e": 1.09}, "Hf": {"coordination": 4.9, "bond_A": 2.09, "bader_charge_e": 2.36}, "N": {"coordination": 4.5, "bond_A": 2.017, "bader_charge_e": -2.27}}}, "gap_eV": {"r²SCAN+rVV10": 2.01, "HSE06": 2.84}}}, "changes": {"from": "AlN with Sc on 33.3% of the cation sites, stress-free", "the barrier to uniform reversal by the layered hexagonal structure, in meV per formula unit": {"r²SCAN+rVV10": -9.1, "r²SCAN": -9.1, "PBEsol": -7.9, "LDA": -8.3, "HSE06": -9.0, "methods_agree_on_the_sign": "yes"}, "the barrier on the lowest free path found, in meV per formula unit": {"r²SCAN+rVV10": 7.2, "r²SCAN": 19.4, "HSE06": 8.8, "methods_agree_on_the_sign": "no among these, but there is no value in LDA", "note": "The two paths differ in kind, as only one has its rows in step at its top."}, "the polarisation that reverses by the layered hexagonal structure, in μC/cm²": {"r²SCAN+rVV10": -2.9, "r²SCAN": -2.6, "PBEsol": -3.1, "LDA": -3.8, "methods_agree_on_the_sign": "yes"}}, "r²SCAN+rVV10_structure_at_the_top_by_the_layered_hexagonal_structure": {"cell_A": [[10.239, 0.0, 0.0], [0.0, 11.823, 0.0], [0.0, 0.0, 8.816]], "fractional_positions": {"Al": "0.9990 0.0096 0.9625; 0.1606 0.2497 0.9616; 0.0001 0.1609 0.2173; 0.9949 0.0056 0.4675; 0.1582 0.2468 0.4699; 0.9953 0.1643 0.7137; 0.1582 0.4139 0.7095; 0.1606 0.9264 0.2187; 0.9939 0.5027 0.4554; 0.9947 0.6706 0.7186; 0.1600 0.9221 0.7100; 0.3292 0.1666 0.2147; 0.5004 0.4127 0.2147; 0.5046 0.2485 0.4606; 0.3342 0.4958 0.9616; 0.5052 0.7444 0.9581; 0.5036 0.9172 0.2185; 0.5067 0.7526 0.4727; 0.5075 0.9155 0.7127; 0.8341 0.2428 0.9700; 0.6699 0.1605 0.2264; 0.6708 0.9963 0.4623; 0.8334 0.2416 0.4614; 0.6701 0.1584 0.7063; 0.6627 0.5035 0.9732; 0.8393 0.9233 0.2229; 0.6660 0.4992 0.4592; 0.8351 0.7528 0.4639; 0.6733 0.6734 0.7081; 0.8359 0.9202 0.7077", "Sc": "0.1682 0.4077 0.2238; 0.0031 0.5004 0.9778; 0.1644 0.7587 0.9687; 0.1551 0.7535 0.4636; 0.3331 0.9968 0.9694; 0.5063 0.2491 0.9790; 0.3368 0.0012 0.4670; 0.3313 0.1708 0.7197; 0.5064 0.4146 0.7223; 0.3390 0.6681 0.2180; 0.3352 0.4935 0.4731; 0.3343 0.6700 0.7183; 0.6712 0.9983 0.9714; 0.8272 0.4077 0.2183; 0.8317 0.7573 0.9694; 0.6676 0.6700 0.2265", "Zn": "0.9989 0.6748 0.2056", "Hf": "0.8334 0.4133 0.7175", "N": "0.9989 0.0041 0.2370; 0.1624 0.2332 0.2386; 0.9955 0.1665 0.4853; 0.1488 0.4106 0.4827; 0.9979 0.0038 0.7285; 0.1486 0.2538 0.7289; 0.9990 0.1708 0.9810; 0.1770 0.4093 0.9799; 0.9961 0.5030 0.2313; 0.1685 0.7656 0.2279; 0.9839 0.6589 0.4984; 0.1537 0.9290 0.4809; 0.0032 0.5016 0.7303; 0.1565 0.7611 0.7268; 0.9985 0.6686 0.9596; 0.1528 0.9313 0.9847; 0.3371 0.0022 0.2291; 0.5009 0.2465 0.2343; 0.3334 0.1810 0.4792; 0.5157 0.4084 0.4818; 0.3352 0.9902 0.7275; 0.5167 0.2406 0.7320; 0.3216 0.1734 0.9843; 0.5015 0.4252 0.9832; 0.3437 0.4903 0.2335; 0.5025 0.7625 0.2422; 0.3423 0.6709 0.4811; 0.5144 0.9133 0.4841; 0.3217 0.4896 0.7302; 0.5151 0.7552 0.7258; 0.3443 0.6596 0.9749; 0.5026 0.9010 0.9838; 0.6675 0.9983 0.2376; 0.8360 0.2333 0.2373; 0.6676 0.1624 0.4742; 0.8299 0.4114 0.4792; 0.6704 0.9990 0.7249; 0.8302 0.2361 0.7305; 0.6793 0.1680 0.9946; 0.8203 0.4070 0.9778; 0.6552 0.4934 0.2335; 0.8359 0.7653 0.2394; 0.6697 0.6640 0.4828; 0.8357 0.9203 0.4804; 0.6732 0.5144 0.7345; 0.8309 0.7586 0.7235; 0.6599 0.6616 0.9810; 0.8482 0.9283 0.9867"}}, "notes_on_the_results": {"doubts": ["In LDA no saddle was found near the free path's top, so it has no value there."]}, "run_times": ["one route's r²SCAN+rVV10 relaxations and elastic bands in our DFT code, with starts and steps from PET-MAD (96 atoms): 638 s on 8 vCPUs (AMD EPYC 9755).", "a search for paths with PET-MAD, and its r²SCAN+rVV10 saddles in our DFT code, 2 runs (96 atoms): 1,895 to 5,780 s each on 16 vCPUs (Intel Xeon 6975P-C).", "r²SCAN+rVV10 single points in our DFT code, with a search for lower electronic states and Bader charges (96 atoms): 824 s on 8 vCPUs (AMD EPYC 9755).", "the phases, bands and saddle relaxed again in r²SCAN, in our DFT code, with steps from PET-MAD (96 atoms): 505 s on 8 vCPUs (AMD EPYC 9755).", "r²SCAN single points in our DFT code, with a search for lower electronic states (96 atoms): 286 s on 8 vCPUs (AMD EPYC 9755).", "the phases, bands and saddle relaxed again in PBEsol, in our DFT code, with steps from PET-MAD (96 atoms): 473 s on 8 vCPUs (AMD EPYC 9755).", "PBEsol single points in our DFT code, with a search for lower electronic states (96 atoms): 95 s on 8 vCPUs (AMD EPYC 9755).", "the phases, bands and saddle relaxed again in LDA, in our DFT code, with steps from PET-MAD (96 atoms): 547 s on 8 vCPUs (AMD EPYC 9755).", "LDA single points in our DFT code, with a search for lower electronic states (96 atoms): 70 s on 8 vCPUs (AMD EPYC 9755).", "HSE06 single points in our DFT code, with a search for lower electronic states (96 atoms): 41 s on one H100.", "r²SCAN+rVV10 single points in our DFT code, with a search for lower electronic states and Berry phases (96 atoms): 586 s on 8 vCPUs (AMD EPYC 9755).", "r²SCAN single points in our DFT code, with a search for lower electronic states and Berry phases (96 atoms): 438 s on 8 vCPUs (AMD EPYC 9755).", "PBEsol single points in our DFT code, with a search for lower electronic states and Berry phases (96 atoms): 107 s on 8 vCPUs (AMD EPYC 9755).", "LDA single points in our DFT code, with a search for lower electronic states and Berry phases (96 atoms): 135 s on 8 vCPUs (AMD EPYC 9755)."]}